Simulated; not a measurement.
{"formula": "Sc5Pd2Au", "space_group": "I4/mcm", "property": "relaxed structure and formation energy", "method": {"name": "r²SCAN", "program": "our DFT code", "known_error": "On alloys and other crystals with few anions or none in our tests, it missed measured formation enthalpies by 0.05 eV per atom and volumes by 1.5% on average. Its competing phases and elements may have used any of our builds. Put on one zero, their energies agreed within 0.13 meV per atom in nine of ten, but about one magnetic run in fifty ended in another state."}, "notes": ["The values with spin–orbit coupling rest on a further run, with no atom moved and the spins started along c. All the others leave it out. In our tests on six compounds, our DFT code and VASP differed by 0.01 eV per atom on average in the coupling's effect on the formation energy.", "The hull is built from a list of measured and predicted phases of these elements, in the same method. Most of those were relaxed by a learned potential and then loosely by DFT, which in a few left the potential's cell as it was.", "In our tests the cohesive energies of 22 transition metals missed by 0.4 eV per atom on average, and a compound carries its elements' errors in proportion.", "The states at the Fermi level are averaged over about 0.1 eV.", "A label such as Sc1 counts that element's sites, in the structure's order.", "The formation energy is relative to hcp Sc (ferromagnetic in r²SCAN, unlike the real metal; the moments lower that metal by about 40 meV per Sc atom), fcc Pd (ferromagnetic in r²SCAN, unlike the real metal; the moments lower that metal by about 10 meV per Pd atom) and fcc Au.", "Our list of phases has no other structure of this formula, so none was compared."], "caution": "Some of these results are doubtful; see the notes after them.", "values": {"formation_energy_eV_per_atom": -0.685, "energy_above_hull_meV_per_atom": 58, "cohesive_energy_eV_per_atom": 4.66, "band_gap_eV": 0.0, "states_at_fermi_level_per_eV_per_atom": 0.82, "unenhanced_sommerfeld_coefficient_mJ_per_K2_per_mol_of_atoms": 1.94, "density_g_per_cm3": 6.51, "volume_Å3_per_atom": 20.24, "magnetic_order": "ferromagnetic", "kind_of_order_is_decided_in_this_method": false, "net_moment_μB_per_formula_unit": 0.52, "formation_energy_with_spin_orbit_eV_per_atom": -0.699, "band_gap_with_spin_orbit_eV": 0.0, "states_at_fermi_level_with_spin_orbit_per_eV_per_atom": 0.82, "dimensions_of_bonding": 3, "is_polar": false, "nearest_neighbours_Å": {"Sc–Pd": 2.77, "Sc–Au": 3.0}, "neighbours": {"Sc1": "4 Pd at 2.81 Å, 2 Au at 3.09 Å and 8 Sc at 3.28 Å", "Sc2": "3 Pd (1 at 2.77 and 2 at 2.82 Å), 2 Au at 3.00 Å and 6 Sc at 3.14 to 3.42 Å", "Pd": "8 Sc (2 at 2.77, 2 at 2.81 and 4 at 2.82 Å) and 1 Pd at 2.80 Å", "Au": "10 Sc (8 at 3.00 and 2 at 3.09 Å)"}, "lowest_mixture_of_other_formulas": [{"formula": "Sc2Au", "space_group": "Pnma", "share_of_atoms": 0.375, "formation_energy_eV_per_atom": -0.715, "structure_is_from": "the Materials Project"}, {"formula": "Sc2Pd", "space_group": "Fd-3m", "share_of_atoms": 0.375, "formation_energy_eV_per_atom": -0.662, "structure_is_from": "the Materials Project"}, {"formula": "ScPd", "space_group": "Pm-3m", "share_of_atoms": 0.25, "formation_energy_eV_per_atom": -0.908, "structure_is_from": "the Materials Project"}], "energy_above_that_mixture_meV_per_atom": 58}, "structure": {"cell": {"a": 7.239, "c": 12.362}, "sites": [["Sc", "4c", 0, 0, 0], ["Sc", "16l", 0.1592, 0.6592, 0.1478], ["Pd", "8h", 0.3632, 0.8632, 0], ["Au", "4a", 0, 0, 0.25]], "relaxed_in": "r²SCAN", "before_relaxation": {"source": "a calculated one from the Alexandria database", "space_group": "I4/mcm", "cell": {"a": 7.319, "c": 12.213}, "sites": [["Sc", "4c", 0, 0, 0], ["Sc", "16l", 0.1571, 0.6571, 0.1479], ["Pd", "8h", 0.3625, 0.8625, 0], ["Au", "4a", 0, 0, 0.25]]}}, "notes_on_the_results": {"notes": ["DFT reaches this structure both by itself and after a learned potential has taken the relaxation's first steps. No distortion of lower symmetry was looked for, except any that an order of spins or orbitals brings, so the crystal may be unstable against one.", "The magnetic order is undecided, since the lowest states are too close to rank with confidence. DFT often gives a metal weak moments that the real one lacks, so this one's may not be real."]}, "run_times": {"relaxation_and_ground_state": ["The learned potential PET-MAD, first guess at the structure, which DFT may not use (16 atoms): 12 s on 4 vCPUs (AMD EPYC).", "Our DFT code, r²SCAN single point, 8 runs (16 atoms): from 20 s (288 k-points) to 97 s (5×5×5 k-mesh, spin-polarised, light settings) on 4 vCPUs (Intel Xeon), summing to 6.6 min.", "Our DFT code, r²SCAN single point, 4 runs (16 atoms, spin-polarised): from 27 s to 1.8 min (both of those: 5×5×5 k-mesh, light settings) on 16 vCPUs (Intel Xeon), summing to 4.2 min.", "Our DFT code, r²SCAN relaxation, 2 runs (16 atoms, spin-polarised): 33 s (75 k-points, 4 steps) and 65 s (147 k-points, 7 steps) on 16 vCPUs (Intel Xeon).", "Our DFT code, r²SCAN single point with band energies (16 atoms, 288 k-points, bands at 94 k-points, spin-polarised): 51 s on 16 vCPUs (Intel Xeon).", "Our DFT code, r²SCAN single point with density of states (16 atoms, 75 k-points, 600-point k-mesh for the density of states, spin-polarised): 27 s on 16 vCPUs (Intel Xeon).", "Our DFT code, r²SCAN+SOC single point with density of states (16 atoms, 75 k-points, 600-point k-mesh for the density of states): 88 s on 16 vCPUs (Intel Xeon).", "Together these used 2.7 vCPU-hours."]}}